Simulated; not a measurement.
{"formula": "KScH2As2O8", "space_group": "C2/c", "property": "electric field gradients and quadrupole couplings", "method": {"name": "r²SCAN", "program": "dft", "known_error": "In our tests on 74 crystals, 83 quadrupole couplings of various elements lay typically 10% from the measured ones, and within 25% four times in five, though small ones can be far off."}, "notes": ["The gradients are for atoms at rest. Vzz is the tensor's principal value of largest size. A coupling is the size of eQVzz/h, for the isotope's tabulated quadrupole moment Q (Stone, IAEA, INDC(NDS)-0833, 2021). A site's number counts its element's sites in the structure's order.", "Our tests had no ²H. Where water or a CH₃, NH₃ or NH₄ group turns, a measured coupling is an average, and can be far smaller.", "The remaining notes are on the crystal's structure and ground state.", "The gap in r²SCAN is typically 20 to 30% too narrow, by our tests."], "caution": "Some of these results are doubtful; see the notes after them.", "structure": {"cell": {"a": 8.42, "b": 10.579, "c": 9.198, "beta": 109.72}, "sites": [["K", "4c", 0.25, 0.25, 0], ["Sc", "4e", 0, 0.1406, 0.25], ["H", "8f", 0.1837, 0.4857, 0.5444], ["As", "8f", 0.2235, 0.0968, 0.6393], ["O", "8f", 0.0523, 0.1363, 0.4899], ["O", "8f", 0.1389, 0.4867, 0.4297], ["O", "8f", 0.1824, 0.0031, 0.7696], ["O", "8f", 0.1832, 0.2742, 0.2656]], "relaxed_in": "r²SCAN", "starting_structure": "a measured one from the Crystallography Open Database"}, "values": {"sites": {"K": {"Vzz_1e21_V_per_m2": -2.87, "asymmetry": 0.42, "isotope": "39K", "quadrupole_coupling_size_MHz": 4.18, "highest_NQR_line_MHz": 2.15}, "Sc": {"Vzz_1e21_V_per_m2": -0.59, "asymmetry": 0.16, "isotope": "45Sc", "quadrupole_coupling_size_MHz": 3.12, "highest_NQR_line_MHz": 0.667}, "H": {"Vzz_1e21_V_per_m2": 3.0, "asymmetry": 0.15, "isotope": "2H", "quadrupole_coupling_size_MHz": 0.207, "highest_NQR_line_MHz": 0.163}, "As": {"Vzz_1e21_V_per_m2": 6.25, "asymmetry": 0.16, "Vzz_axis": "towards a neighbouring O", "isotope": "75As", "quadrupole_coupling_size_MHz": 47.0, "highest_NQR_line_MHz": 23.6}, "O1": {"Vzz_1e21_V_per_m2": 13.2, "asymmetry": 0.21, "isotope": "17O", "quadrupole_coupling_size_MHz": 8.17, "highest_NQR_line_MHz": 2.43}, "O2": {"Vzz_1e21_V_per_m2": -12.6, "asymmetry": 0.98, "isotope": "17O", "quadrupole_coupling_size_MHz": 7.81, "highest_NQR_line_MHz": 2.07}, "O3": {"Vzz_1e21_V_per_m2": 13.0, "asymmetry": 0.17, "isotope": "17O", "quadrupole_coupling_size_MHz": 8.04, "highest_NQR_line_MHz": 2.4}, "O4": {"Vzz_1e21_V_per_m2": 12.9, "asymmetry": 0.11, "isotope": "17O", "quadrupole_coupling_size_MHz": 8.01, "highest_NQR_line_MHz": 2.4}}}, "ground_state": {"method": "r²SCAN", "program": "dft", "energy_above_hull_meV_per_atom": 0, "magnetic_order": "none"}, "notes_on_the_results": {"notes": ["By Löwdin's projections, As's p orbital along the axis of Vzz holds 0.66 electrons, and the two across it 0.66 each on average. These counts move charge from anions to cations, so they compare only between sites with like neighbours, and to about 0.03 electron. In our tests an imbalance of under 0.2 electron followed the gradient poorly.", "Where the asymmetry is near 1, Vzz's sign and axis say little."]}, "run_times": {"this_property": ["r²SCAN single point with electric field gradients (28 atoms, 96 k-points): 11 s on 16 vCPUs (AMD EPYC).", "r²SCAN single point (28 atoms, 96 k-points): 19 s on 16 vCPUs (AMD EPYC).", "Together these used 8.0 vCPU-minutes."]}}